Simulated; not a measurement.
{"formula": "MgCdZn2O4", "space_group": "I-42m", "property": "effective masses", "method": {"name": "r²SCAN without spin–orbit coupling or phonons, as the bare bands' conductivity masses, averaged over each edge's carriers at 300 K", "program": "The DFT code and BoltzTraP2 26.3.1"}, "notes": ["A carrier's mass is the harmonic mean over directions.", "The distance to the next band is the least at one k-point, among the states within 0.1 eV of the edge.", "The remaining notes are on the crystal's structure and ground state.", "The gap of an oxide of Zn, Cd, In or tetravalent Sn in r²SCAN is often half the real one."], "caution": "Some of these results are doubtful; see the notes after them.", "values": {"electron_mass_mₑ": 0.24, "electron_masses_by_direction_mₑ": {"in the ab plane": 0.24, "along c": 0.23}, "electron_density_of_states_mass_mₑ": 0.23, "effective_density_of_conduction_states_at_300_K_per_cm3": 2.8e+18, "conduction_bottom_at": "Γ", "distance_to_the_next_conduction_band_eV": 4.32, "hole_mass_mₑ": 1.8, "hole_masses_by_direction_mₑ": {"in the ab plane": 2.1, "along c": 1.3}, "hole_density_of_states_mass_mₑ": 2.0, "effective_density_of_valence_states_at_300_K_per_cm3": 7.2e+19, "valence_top_at": "Γ", "distance_to_the_next_valence_band_eV": 0.04}, "structure": {"cell": {"a": 4.715, "c": 9.195}, "sites": [["Mg", "2a", 0, 0, 0], ["Cd", "2b", 0, 0, 0.5], ["Zn", "4d", 0, 0.5, 0.25], ["O", "8i", 0.2293, 0.2293, 0.1334]], "relaxed_in": "r²SCAN", "starting_structure": "a calculated one from the Alexandria database"}, "ground_state": {"method": "r²SCAN", "program": "dft", "energy_above_hull_meV_per_atom": 72, "magnetic_order": "none"}, "notes_on_the_results": {"notes": ["The gap of these bands, 1.33 eV, is well under HSE06's with spin–orbit coupling, 2.48, so a light band's mass is probably too light."], "on_the_method": {"known_error": "These bands' gap is far from HSE06's, which our tests don't cover, and a light band's mass can then be off by a factor of two or more."}}, "run_times": {"this_property": ["r²SCAN single point with band energies, 4 runs (8 atoms, 5×5×5 k-mesh): from 8 s (bands at 66 k-points) to 13 s (bands at 163 k-points) on 4 vCPUs (Intel Xeon), summing to 39 s.", "r²SCAN single point with band energies, 2 runs (8 atoms, 5×5×5 k-mesh, bands at 320 k-points): 4 to 7 s each on 16 vCPUs (AMD EPYC).", "BoltzTraP2, band interpolation and Boltzmann transport (8 atoms, 4 bands, 408 irreducible k-points): 29 s on 4 vCPUs (AMD EPYC).", "Together these used 7.5 vCPU-minutes."]}}